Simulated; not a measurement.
{"step": "Ir(cyclo[CCH2CH2CHCHCH2CH2CH])* → Ir* + cyclo[CCH2CH2CHCHCH2CH2CH]*", "covered_by": "O*, 4 in the cell, or 3.7 a nm²", "face": "Ir(211)", "about": "Part of a network of reactions for the thermal atomic layer deposition of Ir on itself. The slab was cut from the crystal at rev-vdW-DF2's lattice (a = 3.859 Å), and is 8.5 Å thick, with its lowest 50% of atoms held. It has (111) terraces three atoms wide, between (100) steps. In rev-vdW-DF2's tests of this slab with Cl, CO and an adatom, a finer k-mesh than the energies' moved an energy of adsorption by up to 0.008 eV (0.4%), a wider cell (where the site was the same) by 0.009 eV (0.5%), and more held layers by 0.02 eV (1.2%), where the percentages are of those energies' mean size.", "method": "Plane-wave PAW DFT in our DFT code. rev-vdW-DF2 made the structures and vibrations, from starts that learned potentials proposed, and r²SCAN+rVV10, optB88-vdW and RPBE are single points on those structures. optB88-vdW is close kin to rev-vdW-DF2, so their agreement shows little. RPBE has no dispersion, so it binds large fragments too weakly, to the slab and to each other. A star marks what is adsorbed. Energies are electronic, with no zero-point energy unless they say so. PET-MAD ran with D3 dispersion. The slab is Ir72, with its lowest 36 atoms held, in a cell of 1.09 nm² by 27.5 Å, with a dipole correction. Its k-mesh is 2×2 shifted for structures and 3×3 shifted for energies, which are extrapolated from a Gaussian smearing of 0.2 eV. Each energy had a search for lower electronic states. rev-vdW-DF2's also tested for a magnet, and the other methods have spin only where it found one. In a bond or a structure the slab's atoms are marked (s) and the layer's (l), and z is from the slab's highest atom under the layer alone. Atoms count as bonded within 1.22 times the sum of their covalent radii plus 0.1 Å, and hollows of different stacking aren't told apart. Wavenumbers are with the slab held still, so by the reduced mass the stretch of a bond to one of its atoms is too low, by up to about half where that atom is much the lighter. The layer is held still too, so the stretch of a heavy atom's bond to one of its light atoms can be several times too low. The layer's copies are spectators, and whatever the equation names is added to them. Every structure has that same count, which stay whole on the slab but are arranged anew, and its energy is taken against the layer alone, as its own search arranged it, which needn't be the lowest way. What is added can squeeze the spectators into the rest of a small cell, which can cost more than on a wide face at this coverage. Only a metal atom that is added, bare or in a complex, may bond to spectators, and not if one of its ligands is their like. Any other bond to one counts as another species, and so as another step. Whether such a layer would form, or last at a process's temperature, isn't tested here. Each reactant and product is at its lowest found, in a cell of its own with the whole layer.", "the_layer_alone_in_rev-vdW-DF2": {"copies_by_their_bonds": {"O to 2 Ir": 4}}, "search": "The learned potential PET-MAD began 32 scans, tried tops in 96 further arrangements of the spectators, and refined the lowest. DFT tried 4 of its lowest paths, and a lower one may exist. Moves between sites, of the spectators too, are taken to be faster than the step.", "known_errors": ["Against 15 barriers of small molecules on Ru, Rh, Ir and NiAl, derived from measurements (three are those of functionals that match molecular beams, one of them RPBE), the mean absolute error was 0.41 eV (46% of the mean size) in rev-vdW-DF2, 0.50 (55%) in r²SCAN+rVV10, 0.35 (39%) in optB88-vdW and 0.16 (18%) in RPBE. On average rev-vdW-DF2 put the 7 from the gas 0.56 eV (77%) too low, the 5 splittings on the surface 0.29 eV (31%) too low and the 3 recombinations 0.28 eV (22%) too high. In rev-vdW-DF2, 29 differences between them of over 0.2 eV (0.87 on average) were 58% off, and 86% had the right sign. So rev-vdW-DF2 missed our pass mark (0.2 eV and 25%, with differences under 50% off and 85% right in sign). RPBE met it. Trends between faces are barely tested. No measured case had a halogen, a precursor or a large ligand, or was on Mo or a silicide.", "In all 26 whole reactions that were checked against tabulated enthalpies (of metal halides, carbonyls and RuO₄), all four methods put the way from the gaseous precursor to the film too far uphill, by a mean 1.6 to 1.9 eV a molecule (47% to 57% of the mean size). Their spread doesn't show this error, and how it's shared among the steps is unknown.", "That check is of clean faces. Among spectators only two values were checked, water's binding among O on Ru and CO's barrier to burning among O on Rh (with 0.44 of a layer, against the measured 0.5), and the mean absolute error was 0.18 eV (20% of the mean size) in rev-vdW-DF2, 0.33 (37%) in r²SCAN+rVV10, 0.18 (21%) in optB88-vdW and 0.27 (30%) in RPBE. These are too few for a pass.", "A lower arrangement may exist. A fragment that is no step's reactant has seldom had such a start.", "Of 161 random states and tops on covered faces, a search twice as long from another seed found one lower by over 0.1 eV for 29 (18%), by 1.12 eV at most, and only a higher one for 25. It found one for 1 of the 2 that had none.", "In 14 random cases with no spin in the narrower cells, VASP's r²SCAN+rVV10 gave the saddles' heights over their two ends within 0.008 eV of this program's on average (1.0% of their mean size), and 0.04 eV at worst."], "outcome": "On the lowest proposed path DFT found no saddle, and its products relaxed straight back to the reactants. The path may rise further, so the barrier is a lower bound for it. The top is no stationary point: DFT relaxed it with its reacting coordinates held where PET-MAD's path was highest, and with springs on any other bond within the adsorbate that was about to part.", "top_above_the_reactants_eV": {"covered": {"rev-vdW-DF2": 2.6, "r²SCAN+rVV10": 2.66, "optB88-vdW": 2.67, "RPBE": 3.04, "range": "0.44 eV, 16% of their mean size (0.07 eV without RPBE)"}, "clean": {"rev-vdW-DF2": 1.82, "r²SCAN+rVV10": 1.94, "optB88-vdW": 1.72, "RPBE": 1.71}}, "top_above_the_products_eV": {"covered": {"rev-vdW-DF2": 1.63, "r²SCAN+rVV10": 1.75, "optB88-vdW": 1.59, "RPBE": 1.68, "range": "0.16 eV, 10% of their mean size (0.16 eV without RPBE)"}, "clean": {"rev-vdW-DF2": 1.46, "r²SCAN+rVV10": 1.68, "optB88-vdW": 1.3, "RPBE": 1.19}}, "reaction_energy_eV": {"covered": {"rev-vdW-DF2": 0.98, "r²SCAN+rVV10": 0.91, "optB88-vdW": 1.07, "RPBE": 1.36, "range": "0.45 eV, 42% of their mean size (0.16 eV without RPBE)", "signs": "agree"}, "clean": {"rev-vdW-DF2": 0.36, "r²SCAN+rVV10": 0.26, "optB88-vdW": 0.42, "RPBE": 0.52}}, "rates": {"about": "By transition-state theory, at kT/h over the highest in free energy of the top and the two sides, with no tunnelling, diffusion or count of equivalent paths. Where two fragments meet, a constant is per site, and is to be multiplied by both coverages. The adsorbate's atoms vibrate harmonically on a rigid slab, with imaginary modes and those under 50 cm⁻¹ raised to that, which understates the entropy of what is loosely bound. They leave out the layer's own vibrations and the entropy of its arrangements.", "°C": [200, 300, 400], "forward": {"rev-vdW-DF2_zero_point_change_to_the_top_eV": -0.12, "rev-vdW-DF2_prefactor_over_the_top_at_300_°C_per_s": "3.2e+12", "log10_rate_constant_per_s": {"rev-vdW-DF2": [-14.0, -9.3, -6.1], "r²SCAN+rVV10": [-14.6, -9.8, -6.5], "optB88-vdW": [-14.7, -9.9, -6.5], "RPBE": [-18.6, -13.2, -9.3], "range": [4.6, 3.9, 3.2], "range_without_RPBE": [0.7, 0.6, 0.4]}}, "backward": {"rev-vdW-DF2_zero_point_change_to_the_top_eV": -0.09, "rev-vdW-DF2_prefactor_over_the_top_at_300_°C_per_s": "1.6e+13", "log10_rate_constant_per_s": {"rev-vdW-DF2": [-3.2, -0.3, 1.7], "r²SCAN+rVV10": [-4.6, -1.4, 0.8], "optB88-vdW": [-2.9, 0.0, 2.0], "RPBE": [-3.8, -0.8, 1.3], "range": [1.7, 1.4, 1.2], "range_without_RPBE": [1.7, 1.4, 1.2]}}}, "in_rev-vdW-DF2": {"apart": {"Ir(cyclo[CCH2CH2CHCHCH2CH2CH])*": "Ir to 5 Ir; C to 1 Ir", "Ir*": "Ir to 5 Ir; Ir to a spectator's O", "cyclo[CCH2CH2CHCHCH2CH2CH]*": "C to 2 Ir; C to 1 Ir (×3)"}, "along_the_path": {"before": {"eV_against_the_top_on_the_structures_mesh": -0.26, "parting_Ir1–C3_Å": 2.63, "bonded": "Ir to 5 Ir; C to 2 Ir; C to 1 Ir"}, "top": {"eV_against_the_top_on_the_structures_mesh": 0.0, "parting_Ir1–C3_Å": 2.55, "bonded": "Ir to 5 Ir; C to 2 Ir; C to 1 Ir (×2)"}}, "at_the_top": {"bonds_to_the_slab_Å": {"Ir1–Ir(s)": [2.51, 2.57, 2.61, 2.64, 2.7], "C2–Ir(s)": [2.08, 2.1], "C3–Ir(s)": [2.25], "C11–Ir(s)": [2.33]}, "own_bonds_Å": {"C2–C3": 1.44, "Ir1–C5": 2.49, "C3–C5": 1.51, "Ir1–H6": 1.89, "C5–H6": 1.18, "C5–C8": 1.53, "C8–C11": 1.53, "C11–C13": 1.43, "C13–C15": 1.51, "C2–C18": 1.51, "C15–C18": 1.54}, "bader_charge_e": 0.06, "bader_charges_e": {"Ir1": 0.04, "C2": -0.2, "C3": -0.11, "C5": -0.03, "C8": 0.06, "C11": -0.1, "C13": -0.07, "C15": 0.03, "C18": 0.06}, "work_function_eV": {"the_layer_alone": 6.24, "with_it": 4.4}, "wavenumbers_cm-1": "97i 93 99 102 124 141 158 189 203 230 256 322 348 389 423 533 553 624 657 699 739 789 801 815 839 900 944 954 968 1011 1016 1081 1103 1157 1173 1206 1216 1248 1272 1290 1316 1324 1337 1353 1369 1407 1423 1440 1567 2070 2860 2884 2913 2919 2932 2956 2971 2977 2978 3072", "to_the_nearest_spectators_Å": ["H14–O(l) 1.94", "C2–O(l) 2.89", "H17–O(l) 3.51"], "structure_Å": "Ir1 0.00 0.00 0.58; C2 -3.52 -0.19 1.61; C3 -2.21 0.38 1.80; H4 -2.09 1.43 1.52; C5 -1.15 -0.09 2.78; H6 -0.09 0.30 2.44; H7 -1.21 0.56 3.68; C8 -1.03 -1.55 3.20; H9 -1.73 -1.73 4.04; H10 -0.02 -1.68 3.62; C11 -1.24 -2.68 2.18; H12 -0.53 -3.51 2.35; C13 -2.56 -3.17 1.94; H14 -2.62 -4.25 1.78; C15 -3.89 -2.63 2.41; H16 -4.10 -3.16 3.36; H17 -4.65 -3.01 1.71; C18 -4.12 -1.12 2.63; H19 -5.21 -0.96 2.66; H20 -3.75 -0.81 3.62; Ir(s) -1.05 0.91 -1.59; Ir(s) 1.10 -0.87 -1.51; Ir(s) 1.39 1.70 -0.84; Ir(s) -0.39 -2.55 0.02; Ir(s) -2.48 -0.83 -0.09; Ir(s) -4.60 0.76 0.08; O(l) -2.41 -5.29 0.15; O(l) -5.48 1.92 1.33; O(l) -7.63 -4.83 1.31"}}, "run_times": ["a search for a fragment's layers with the learned potential PET-MAD (94 atoms): 4,144 s on 16 vCPUs (AMD EPYC).", "anneals by molecular dynamics, and relaxations with a learned potential, and not DFT (76 atoms): 67 s on one shared H100.", "relaxations with a learned potential, and not DFT (76 atoms): 1 s on one shared H100.", "rev-vdW-DF2 relaxation of a slab in our DFT code, 4 runs (76 atoms): 75 to 136 s each on 16 vCPUs (AMD EPYC).", "rev-vdW-DF2 single point on a slab in our DFT code, with a search for lower electronic states, 4 runs (76 to 96 atoms): 58 to 1,384 s each on 16 vCPUs (AMD EPYC, Intel Xeon).", "a search for a fragment's poses with the learned potential PET-MAD (92 atoms): 782 s on 16 vCPUs (AMD EPYC).", "a search for a step's saddles with the learned potential PET-MAD, 2 runs (92 to 96 atoms): 2,686 to 4,831 s each on 16 vCPUs (AMD EPYC).", "a search for a fragment's poses among spectators with the learned potential PET-MAD (96 atoms): 398 s on 16 vCPUs (AMD EPYC).", "rev-vdW-DF2 search for a saddle and its ends in our DFT code, with the learned potential PET-MAD choosing the steps (96 atoms): 2,358 s on 16 vCPUs (Intel Xeon).", "r²SCAN+rVV10 single point on a slab in our DFT code, with a search for lower electronic states, 2 runs (76 to 96 atoms): 258 to 365 s each on 16 vCPUs (AMD EPYC, Intel Xeon).", "optB88-vdW single point on a slab in our DFT code, with a search for lower electronic states, 2 runs (76 to 96 atoms): 70 to 86 s each on 16 vCPUs (AMD EPYC).", "RPBE single point on a slab in our DFT code, with a search for lower electronic states, 2 runs (76 to 96 atoms): 59 to 75 s each on 16 vCPUs (AMD EPYC, Intel Xeon).", "rev-vdW-DF2 force constants of an adsorbate by finite differences in our DFT code, 4 runs (96 atoms): 713 to 2,377 s each on 16 vCPUs (AMD EPYC, Intel Xeon)."]}